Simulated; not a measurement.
{"reaction": "[Cu(H₂O)₄]⁺ + C₂H₃O₂⁻ ⇌ [Cu(C₂H₃O₂)(H₂O)] + 3 H₂O", "what": "Binding of C₂H₃O₂⁻, to give Cu(I) with 1 × acetate, at a net charge of 0", "ligand": {"name": "acetate", "as_a_neutral_molecule": "C₂H₄O₂", "SMILES_without_its_movable_protons,_and_with_its_donors_numbered": "[O-:1]C(C)=[O:2]"}, "about": "An equilibrium in water at 25 °C and infinite dilution, of the sort that decides what wet etches, cleans and polishes dissolve and keep in solution. A complex here has one central atom, and is given in its lowest form found, with whatever number of bound waters that has. Ions and ligands are crossed to fill series, so many of these species would really precipitate, polymerise or react further, or form too slowly to be seen, and none of that is considered.", "series": ["Binding of C₂H₃O₂⁻, to give M(I) with 1 × acetate, at a net charge of 0", "Binding of L, with a charge of −1, to give Cu(I) with 1 × L, at a net charge of 0", "Binding of C₂H₃O₂⁻, to give Cu(I) with n × acetate, at a net charge of +1 − n"], "method": {"solvent": "There are two models of the water, both inside a continuum. The fuller one gives each solute 12 explicit outer waters, beyond any that are bound to its centre. The other has no outer waters. The continuum has no hydrogen bonds, and hydrates small or highly charged ions too weakly, so without outer waters a reaction that neutralises charge is often too favourable by many powers of ten.", "structures": "The learned potential OrbMol-v2, with a cheap continuum and corrections from DFT, searched the number of bound waters, the donors, the protons' places, the shape and the conformation. The lowest forms were then relaxed in B3LYP-D4 by PySCF, in C-PCM water with SMD's radii, with def2-SVP on H to F, def2-TZVP on heavier atoms (less the main groups' f functions), and diffuse functions on N, chalcogens and halogens. They were ranked by their free energy in ωB97M-V, the main method, less 8 kJ/mol for each bound water, which is our estimate of its gain from outer waters. The lowest was given outer waters, as were any close second and any likely form with one or two more bound waters, which may last only among outer ones. The lowest of those was then taken, by that method and the potential's vibrations, or by DFT's own where those were in doubt. It's used in every method. The model with no outer waters uses the form from which that cluster was begun, which needn't be its own lowest. Except under its clusters, a species is described below as it is with no outer waters.", "outer_waters": "The learned potential searched about 250 arrangements of the outer waters on that form, and B3LYP-D4 relaxed the whole of the likeliest cluster in which the solute keeps its protons and ligands. Its vibrations are from one-sided differences of DFT's forces, less the potential's estimate of their anharmonic error. A solute X has the chemical potential of X(H₂O)₁₂, less that of (H₂O)₁₂ at a twelfth of the liquid's concentration. One minimum so stands for the liquid's many arrangements. Bound waters may come off as it relaxes, which leaves more than 12 outer ones, and those further ones are subtracted at water's own chemical potential. The solute's conformation isn't searched again among the waters, so it may keep an inner hydrogen bond that they would really open. A free ligand, or an ion with only water's ligands, usually has the mean of two or three independent searches. Any CCSD(T) value with outer waters is ωB97M-V's, plus what CCSD(T) changes in the reaction without them, in which each proton is for this counted as H₃O⁺ less H₂O. There is none if a species has another form among the waters.", "free_energies": "All methods share the terms for nuclear motion: a rigid rotor with B3LYP-D4's unscaled harmonic vibrations, from differences of its forces, with Grimme's free-rotor entropy for modes under about 100 cm⁻¹. Small imaginary wavenumbers, which waters' nearly free turns often give, count as real. The terms include the spin's multiplicity and the symmetry number, which for a complex and its clusters is that of its donors on the nearest ideal polyhedron, halved if it's chiral and its ligand isn't. A linear complex has the whole molecule's, if that is larger. Other forms, conformers and orbital degeneracy aren't counted. Solutes are at 1 mol/L, and water is the pure liquid.", "energies": "Final energies are single points by PySCF, in the def2-TZVPD basis with density fitting, in SMD's continuum of water at 25 °C, with SMD18's radii for Br and I and at least 2 Å for each metal. Elements past Kr have def2's scalar-relativistic core potentials, and there is no other relativity, no spin–orbit coupling and no counterpoise correction. The second continuum is C-PCM, with 1.2 times the van der Waals radii (1.32 Å for H, and at least 2.4 Å for metals) and no surface tensions. The values in a vacuum are on the same structures. There most ions with two or more negative charges don't bind their last electrons, which only the basis holds in. CCSD(T) is a composite estimate of its basis limit in a vacuum, with ωB97M-V's solvation energy added: Hartree–Fock in quadruple zeta, MP2's correlation extrapolated from triple and quadruple zeta (both by PySCF), and Psi4's DLPNO-CCSD(T) less its local MP2 in triple zeta, with its normal cut-offs, but for a tight one on pairs and looser ones on triples. The bases are jun-cc-pV(n+d)Z for H, B to F and Al to Cl, cc-pwCVnZ for the d block, and aug-cc-pwCVnZ less its highest diffuse shell for the heavier p block, with core potentials from Cu on. The d block's outer cores and the heavier p block's d shells are correlated, and other cores are frozen. On 14 small reactions of ours, the local approximation was 0.014 eV (0.6% of their mean size) from canonical CCSD(T) on average, and at most 0.04 eV (3%), and bound every complex a little too weakly.", "water": "With outer waters, a water molecule's chemical potential is the step from (H₂O)₁₂ to (H₂O)₁₃, by the means of about 16 searches of each. Without them, it's that of one molecule in the continuum, at 55.34 mol/L.", "properties": "Charges, spins and Wiberg's bond orders are of ωB97M-V's orbitals in SMD, in intrinsic atomic orbitals that are built on the free atoms' Hartree–Fock orbitals. The frontier levels are that calculation's too, where the lowest empty one is often a diffuse state, and the dipole is about the centre of mass.", "tests": "Of 464 species that were searched again with twice the starts, 13 came out over 14 kJ/mol lower with outer waters, which is 2.5 powers of ten in a constant, and 13 as much higher. The largest fall was 25 kJ/mol. Of 925 searches of outer waters on ions that had several, 1 ended over 25 kJ/mol above their middle one, or the lower of two. Such a stray is left out, but wouldn't be noticed in a complex with a ligand, which nearly always has only one. In 189 reactions with no outer waters, ωB97M-V/def2-QZVPPD was 2.9 kJ/mol from the main method on average (4.2% of their free energies' mean size). In 189 reactions with no outer waters, ωB97M-V by Psi4 was 0.9 kJ/mol from the main method on average (1.3% of their free energies' mean size).", "runs": "The runs below include those on rival forms, whose warnings needn't apply to the forms that are used."}, "results": [{"model": "with 12 outer waters", "equation": "[Cu(H₂O)₄]⁺ + C₂H₃O₂⁻ ⇌ [Cu(C₂H₃O₂)(H₂O)] + 3 H₂O", "known_error": "Against 553 binding constants that were measured, or follow from measured constants, ωB97M-V's values with 12 outer waters were 2.5 powers of ten off on average (50% of their mean size), with a mean error of +1.8. The other methods' average misses were: PBE0-D3(BJ) 3.3, r²SCAN-D4 2.9, CCSD(T) 2.5 (on 131). Between like-charged cases that differ only in the ion or the ligand, the 2741 changes were off by 67% of their measured mean size, and 92% of the 1754 of a power of ten or more had the right sign. Within one oxidation state, the 2708 changes were off by 67% of their measured mean size, and 92% of the 1736 of a power of ten or more had the right sign. The check of ωB97M-V, whose marks were 2 powers of ten, 50% and 85%, was missed. For the 270 with a ligand that we class, like this one, as binding by one donor, the mean error was +0.3, with a standard deviation of 1.9. For the 47 with this case's charges, the mean error was +0.0, with a standard deviation of 2.1. For the 5 with this ion, the mean error was −1.1, with a standard deviation of 1.3. For the 17 with this ligand, the mean error was +0.6, with a standard deviation of 1.3.", "scatter": "Independent searches of one solute's outer waters scatter by about 6 kJ/mol, which here is a standard deviation of about 1.4 in the value.", "log₁₀ K of binding": {"ωB97M-V": 1.6, "PBE0-D3(BJ)": 2.6, "r²SCAN-D4": 3.2, "CCSD(T)": 5.8}, "agreement": "The 4 methods agree in sign, and span 4.2, or 262% of ωB97M-V's value. They share the structures and the model of the water, whose errors aren't in that spread."}, {"model": "with no outer waters", "equation": "[Cu(H₂O)₄]⁺ + C₂H₃O₂⁻ ⇌ [Cu(C₂H₃O₂)(H₂O)] + 3 H₂O", "known_error": "Against 553 binding constants that were measured, or follow from measured constants, ωB97M-V's values with no outer waters were 9.3 powers of ten off on average (185% of their mean size), with a mean error of +9.3. The other methods' average misses were: PBE0-D3(BJ) 10.0, r²SCAN-D4 10.1, LC-ωPBE-D3(BJ) 10.4, CCSD(T) 9.1 (on 188). Between like-charged cases that differ only in the ion or the ligand, the 2741 changes were off by 121% of their measured mean size, and 93% of the 1754 of a power of ten or more had the right sign. Within one oxidation state, the 2708 changes were off by 120% of their measured mean size, and 93% of the 1736 of a power of ten or more had the right sign. The check of ωB97M-V, whose marks were 2 powers of ten, 50% and 85%, was missed. For the 270 with a ligand that we class, like this one, as binding by one donor, the mean error was +6.9, with a standard deviation of 5.1. For the 47 with this case's charges, the mean error was +7.4, with a standard deviation of 4.2. For the 5 with this ion, the mean error was +1.9, with a standard deviation of 2.8. For the 17 with this ligand, the mean error was +5.8, with a standard deviation of 2.4.", "log₁₀ K of binding": {"ωB97M-V": 7.7, "PBE0-D3(BJ)": 8.2, "r²SCAN-D4": 8.9, "LC-ωPBE-D3(BJ)": 8.8, "CCSD(T)": 11.8}, "agreement": "The 5 methods agree in sign, and span 4.1, or 53% of ωB97M-V's value. They share the structures and the model of the water, whose errors aren't in that spread.", "in_another_continuum": {"ωB97M-V in C-PCM": 8.7}}], "free_energy's_parts_kJ_per_mol": {"ωB97M-V energy in a vacuum": -405.9, "ωB97M-V SMD solvation": 389.2, "B3LYP-D4 nuclear motion, with spin and symmetry": -27.1, "total with no outer waters": -43.8, "ωB97M-V change to the model with outer waters": 34.5, "total with 12 outer waters": -9.3}, "species": [{"species": "[Cu(H₂O)₄]⁺", "spin": "singlet", "coordination_number": 4, "shape": "tetrahedral", "bonds_to_the_centre": [{"donor": "H₂O", "B3LYP-D4_lengths_Å": [2.13, 2.135, 2.158, 2.171], "ωB97M-V_bond_orders": [0.12, 0.11, 0.1, 0.1]}], "ωB97M-V_charges_e": {"Cu": 0.76, "H₂O, on average": 0.06}, "most_positive_proton": {"on": "O", "ωB97M-V_charge_e": 0.43, "B3LYP-D4_bond_length_Å": 0.97}, "ωB97M-V_levels_eV": {"highest filled": -8.526, "lowest empty": 0.333}, "ωB97M-V_dipole_D": 4.19, "ωB97M-V_SMD_solvation_energy_kJ_per_mol": -285.2, "CCSD_T1_diagnostic": 0.0129, "B3LYP-D4_zero_point_energy_kJ_per_mol": 247.7, "B3LYP-D4_symmetric_stretch_of_the_bonds_to_the_centre_cm⁻¹": 277, "symmetry_number": 12, "searched": {"relaxations by the learned potential": 264, "constitutions ranked by DFT": 9, "forms that DFT began to relax": 6}, "other_forms": [{"form": "[Cu(H₂O)₃]⁺", "spin": "singlet", "shape": "T-shaped", "donors": {"H₂O": 3}, "free_energy_above_it_with_no_outer_waters_kJ_per_mol": {"ωB97M-V": -3.2, "PBE0-D3(BJ)": -3.8, "r²SCAN-D4": -4.4, "LC-ωPBE-D3(BJ)": -6.5}}, {"form": "[Cu(H₂O)₂]⁺", "spin": "singlet", "shape": "linear", "donors": {"H₂O": 2}, "free_energy_above_it_with_no_outer_waters_kJ_per_mol": {"ωB97M-V": -0.9, "PBE0-D3(BJ)": -2.3, "r²SCAN-D4": 0.8, "LC-ωPBE-D3(BJ)": -6.2}}], "forms_compared_with_outer_waters": {"about": "Each is from its own search, and as DFT left it. Their free energies are by ωB97M-V and the learned potential's vibrations, and are unsure by about 10 kJ/mol. ", "forms": [{"form": "[Cu(H₂O)₄]⁺", "spin": "singlet", "shape": "tetrahedral", "donors": {"H₂O": 4}, "free_energy_kJ_per_mol": 0}, {"form": "[Cu(H₂O)₃]⁺", "spin": "singlet", "shape": "trigonal planar", "donors": {"H₂O": 3}, "free_energy_kJ_per_mol": 6}]}, "its_clusters_with_outer_waters": [{"hydrogen_bonds_given_to_the_outer_waters": 8, "hydrogen_bonds_taken_from_them": 4, "ωB97M-V_charge_on_them_e": 0.31, "B3LYP-D4_bonds_to_the_centre_Å": {"H₂O": [2.062, 2.175, 2.176, 2.201]}, "ωB97M-V_chemical_potential_less_that_with_no_outer_waters_kJ_per_mol": -1.8}, {"hydrogen_bonds_given_to_the_outer_waters": 8, "hydrogen_bonds_taken_from_them": 4, "ωB97M-V_charge_on_them_e": 0.32, "B3LYP-D4_bonds_to_the_centre_Å": {"H₂O": [2.064, 2.183, 2.183, 2.208]}, "ωB97M-V_chemical_potential_less_that_with_no_outer_waters_kJ_per_mol": -3.8}]}, {"species": "C₂H₃O₂⁻", "spin": "singlet", "ωB97M-V_most_negative_donor's_charge_e": -0.8, "ωB97M-V_levels_eV": {"highest filled": -9.431, "lowest empty": 1.207}, "ωB97M-V_dipole_D": 5.56, "ωB97M-V_SMD_solvation_energy_kJ_per_mol": -301.2, "CCSD_T1_diagnostic": 0.0168, "B3LYP-D4_zero_point_energy_kJ_per_mol": 126.5, "symmetry_number": 1, "searched": {"relaxations by the learned potential": 132, "constitutions ranked by DFT": 1, "forms that DFT began to relax": 1}, "its_clusters_with_outer_waters": [{"hydrogen_bonds_given_to_the_outer_waters": 0, "hydrogen_bonds_taken_from_them": 5, "ωB97M-V_charge_on_them_e": -0.38, "ωB97M-V_chemical_potential_less_that_with_no_outer_waters_kJ_per_mol": -10.3}, {"hydrogen_bonds_given_to_the_outer_waters": 0, "hydrogen_bonds_taken_from_them": 6, "ωB97M-V_charge_on_them_e": -0.39, "ωB97M-V_chemical_potential_less_that_with_no_outer_waters_kJ_per_mol": -15.6}, {"hydrogen_bonds_given_to_the_outer_waters": 0, "hydrogen_bonds_taken_from_them": 5, "ωB97M-V_charge_on_them_e": -0.39, "ωB97M-V_chemical_potential_less_that_with_no_outer_waters_kJ_per_mol": -14.6}]}, {"species": "[Cu(C₂H₃O₂)(H₂O)]", "spin": "singlet", "coordination_number": 2, "shape": "linear", "opposite_each_other": ["H₂O and carboxyl O of C₂H₃O₂"], "bonds_to_the_centre": [{"donor": "carboxyl O of C₂H₃O₂", "B3LYP-D4_lengths_Å": [1.873], "ωB97M-V_bond_orders": [0.26]}, {"donor": "H₂O", "B3LYP-D4_lengths_Å": [1.923], "ωB97M-V_bond_orders": [0.19]}], "ωB97M-V_charges_e": {"Cu": 0.71, "C₂H₃O₂": -0.82, "H₂O": 0.11}, "most_positive_proton": {"on": "O", "ωB97M-V_charge_e": 0.447, "B3LYP-D4_bond_length_Å": 0.973}, "ωB97M-V_levels_eV": {"highest filled": -9.162, "lowest empty": 0.576}, "ωB97M-V_dipole_D": 9.78, "ωB97M-V_SMD_solvation_energy_kJ_per_mol": -104.8, "CCSD_T1_diagnostic": 0.0188, "B3LYP-D4_zero_point_energy_kJ_per_mol": 196.2, "symmetry_number": 1, "searched": {"relaxations by the learned potential": 528, "constitutions ranked by DFT": 30, "forms that DFT began to relax": 11}, "other_forms": [{"form": "[Cu(C₂H₃O₂)(H₂O)₂]", "spin": "singlet", "shape": "T-shaped", "donors": {"carboxyl O of C₂H₃O₂": 1, "H₂O": 2}, "free_energy_above_it_with_no_outer_waters_kJ_per_mol": {"ωB97M-V": 5.5, "PBE0-D3(BJ)": 4.5, "r²SCAN-D4": 0.5, "LC-ωPBE-D3(BJ)": 8.1}}, {"form": "[Cu(C₂H₃O₂)(H₂O)₃]", "spin": "singlet", "shape": "tetrahedral", "donors": {"carboxyl O of C₂H₃O₂": 1, "H₂O": 3}, "free_energy_above_it_with_no_outer_waters_kJ_per_mol": {"ωB97M-V": 29.8, "PBE0-D3(BJ)": 32.5, "r²SCAN-D4": 28.2, "LC-ωPBE-D3(BJ)": 34.8}}], "B3LYP-D4_harmonic_wavenumbers_cm⁻¹": "70i 16i 66 70 139 161 286 434 456 542 613 647 684 940 1022 1044 1332 1399 1411 1426 1586 1602 3044 3124 3162 3732 3799", "B3LYP-D4_atoms_Å": "Cu 0.000 0.000 0.000; O -0.941 1.537 -0.507; C -1.555 1.589 -1.646; C -2.273 2.893 -1.925; O -1.567 0.654 -2.467; H -3.002 3.090 -1.124; H -2.787 2.866 -2.894; H -1.546 3.720 -1.915; O 0.947 -1.564 0.596; H 1.253 -1.540 1.519; H 1.728 -1.802 0.066", "forms_compared_with_outer_waters": {"about": "Each is from its own search, and as DFT left it. Their free energies are by ωB97M-V and the learned potential's vibrations, and are unsure by about 10 kJ/mol. ", "forms": [{"form": "[Cu(C₂H₃O₂)(H₂O)]", "spin": "singlet", "shape": "linear", "donors": {"carboxyl O of C₂H₃O₂": 1, "H₂O": 1}, "free_energy_kJ_per_mol": 0}, {"form": "[Cu(C₂H₃O₂)(H₂O)₂]", "spin": "singlet", "shape": "T-shaped", "donors": {"carboxyl O of C₂H₃O₂": 1, "H₂O": 2}, "free_energy_kJ_per_mol": 5}, {"form": "[Cu(C₂H₃O₂)(H₂O)₂]", "spin": "singlet", "shape": "trigonal planar", "donors": {"carboxyl O of C₂H₃O₂": 1, "H₂O": 2}, "free_energy_kJ_per_mol": 11}]}, "its_clusters_with_outer_waters": [{"hydrogen_bonds_given_to_the_outer_waters": 2, "hydrogen_bonds_taken_from_them": 4, "ωB97M-V_charge_on_them_e": -0.03, "B3LYP-D4_bonds_to_the_centre_Å": {"carboxyl O of C₂H₃O₂": [1.883], "H₂O": [1.9]}, "ωB97M-V_chemical_potential_less_that_with_no_outer_waters_kJ_per_mol": -8.9}], "the_first_cluster's_B3LYP-D4_atoms_Å": "Cu 0.000 0.000 0.000; O -0.568 1.631 -0.751; C -1.797 1.838 -1.081; C -2.108 3.203 -1.642; O -2.684 0.964 -0.968; H -1.705 3.983 -0.979; H -3.187 3.341 -1.778; H -1.601 3.307 -2.615; O 0.597 -1.579 0.872; H 0.221 -1.645 1.789; H 1.585 -1.721 0.856; O -1.845 -1.383 -2.323; H -2.206 -2.124 -1.781; H -2.146 -0.571 -1.863; O -2.351 -1.434 -5.029; H -2.181 -1.422 -4.057; H -1.488 -1.630 -5.423; O 2.020 -3.858 -1.471; H 1.303 -4.207 -0.905; H 1.566 -3.181 -2.036; O 2.721 -0.066 -1.878; H 2.479 0.858 -1.639; H 2.942 -0.531 -1.047; O -1.088 -1.778 2.910; H -1.801 -1.453 2.298; H -1.132 -1.220 3.701; O -0.305 -4.146 0.206; H -0.446 -4.466 1.129; H -0.015 -3.217 0.341; O 3.101 -2.005 0.206; H 2.841 -2.760 -0.388; H 3.845 -2.318 0.742; O 0.861 -1.823 -2.927; H -0.059 -1.613 -2.651; H 1.430 -1.103 -2.565; O 1.883 2.572 -1.498; H 0.950 2.397 -1.232; H 2.267 3.065 -0.757; O -0.900 -4.556 2.882; H -0.173 -4.830 3.461; H -0.980 -3.583 3.014; O -2.744 -3.317 -0.602; H -1.899 -3.760 -0.323; H -3.378 -4.021 -0.802; O -2.960 -1.080 1.056; H -2.975 -1.888 0.495; H -2.801 -0.348 0.424"}], "run_times": ["a search by a learned potential (OrbMol-v2, with a cheap continuum), with single points by B3LYP-D4 in C-PCM water in PySCF, 4 runs (3 to 16 atoms): 18 to 150 s each on 8 vCPUs (AMD EPYC, Intel Xeon).", "relaxation of the likeliest forms by B3LYP-D4 in C-PCM water, in PySCF, 3 runs (3 to 13 atoms): 17 to 305 s each on 4 vCPUs (AMD EPYC).", "a search by a learned potential (OrbMol-v2, with a cheap continuum), with single points and forces by B3LYP-D4 in C-PCM water in PySCF, 3 runs (13 to 17 atoms): 83 to 300 s each on 8 vCPUs (AMD EPYC).", "vibrations by B3LYP-D4 in C-PCM water, in PySCF, 6 runs (3 to 13 atoms): 5 to 208 s each on 4 vCPUs (AMD EPYC).", "def2-TZVPD single points in PySCF, in four functionals in SMD water, and in ωB97M-V also in C-PCM and a vacuum, 9 runs (3 to 17 atoms): 11 to 472 s each on 4 vCPUs (AMD EPYC).", "a search of outer waters by a learned potential (OrbMol-v2, with a cheap continuum), 10 runs (43 to 53 atoms): 425 to 888 s each on 32 vCPUs (AMD EPYC, Intel Xeon).", "relaxation with outer waters by B3LYP-D4 in C-PCM water, in PySCF, 10 runs (43 to 53 atoms): 378 to 845 s each on 16 vCPUs (AMD EPYC, Intel Xeon).", "def2-TZVPD single points in PySCF, in three functionals in SMD water, 7 runs (46 to 53 atoms): 637 to 1,285 s each on 16 vCPUs (AMD EPYC, Intel Xeon).", "vibrations with outer waters by B3LYP-D4 in C-PCM water, in PySCF, 9 runs (43 to 49 atoms): 1,061 to 1,306 s each on 32 vCPUs (AMD EPYC, Intel Xeon).", "def2-TZVPD single points in PySCF, in three functionals in SMD water, 3 runs (43 atoms): 897 to 1,159 s each on 8 vCPUs (AMD EPYC).", "relaxation of the likeliest forms by B3LYP-D4 in C-PCM water, in PySCF, 3 runs (14 to 17 atoms): 136 to 389 s each on 8 vCPUs (AMD EPYC, Intel Xeon).", "vibrations by B3LYP-D4 in C-PCM water, in PySCF, 2 runs (14 to 17 atoms): 120 to 240 s each on 16 vCPUs (AMD EPYC, Intel Xeon).", "a search for forms with more bound waters by a learned potential (OrbMol-v2, with a cheap continuum), with single points by B3LYP-D4 in C-PCM water in PySCF (17 atoms): 47 s on 8 vCPUs (AMD EPYC)."]}